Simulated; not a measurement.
{"formula": "Cs2CoTeO6", "space_group": "C2/m", "property": "relaxed structure and formation energy", "method": {"name": "r²SCAN+U (U = 2.3 eV on Co)", "program": "dft", "known_error": "On oxides and halides with a U in our tests, it missed measured formation enthalpies by 0.03 eV per atom and volumes by 1% on average. Its competing phases and elements may have used any of our builds. Put on one zero, their energies agreed within 0.13 meV per atom in nine of ten, but about one magnetic run in fifty ended in another state."}, "notes": ["A learned potential took the relaxation's first steps, and DFT finished it. No distortion of lower symmetry was looked for, except any that an order of spins or orbitals brings, so the crystal may be unstable against one.", "The values with spin–orbit coupling rest on a further run, with no atom moved and the spins started along c. All the others leave it out.", "The hull is built from a list of measured and predicted phases of these elements, in the same method. Most of those were relaxed by a learned potential and then loosely by DFT, which in a few left the potential's cell as it was.", "The energies of the metals with a U, and of O₂, F₂ and Cl₂, each have a shift that is fitted to measured formation enthalpies.", "A label such as O1 counts that element's sites, in the structure's order.", "The formation energy is relative to bcc Cs, Co's fitted energy, trigonal Te and O₂'s fitted energy.", "Our list of phases has no other structure of this formula, so none was compared.", "In our tests on oxides, the gap in r²SCAN with a U missed measured ones by 0.5 eV on average, and was about as often too wide as too narrow.", "r²SCAN+U can choose the wrong magnetic order, or give one to a crystal that really has none.", "With a U, an order of the d orbitals can distort a crystal far more than it really does."], "caution": "Some of these results are doubtful; see the notes after them.", "values": {"formation_energy_eV_per_atom": -1.394, "energy_above_hull_meV_per_atom": 41, "band_gap_eV": 1.71, "gap_is_direct": false, "least_direct_gap_eV": 1.91, "density_g_per_cm3": 4.95, "volume_Å3_per_atom": 18.4, "magnetic_order": "ferromagnetic", "kind_of_order_is_decided_in_this_method": false, "net_moment_μB_per_formula_unit": 1.0, "formation_energy_with_spin_orbit_eV_per_atom": -1.388, "band_gap_with_spin_orbit_eV": 1.69, "dimensions_of_bonding": 3, "is_polar": false, "nearest_neighbours_Å": {"Co–O": 1.9, "Te–O": 1.93, "Cs–O": 3.21}, "neighbours": {"Cs": "12 O at 3.21 to 3.65 Å [distorted CsO₁₂ anticuboctahedron]", "Co": "6 O (4 at 1.90 and 2 at 1.94 Å) [CoO₆ octahedron, angles 82 to 98°]", "Te": "6 O (2 at 1.93 and 4 at 1.95 Å) [TeO₆ octahedron, angles 80 to 100°]", "O1": "1 Te at 1.93 Å, 1 Co at 1.94 Å (Te–O–Co 82°) and 4 Cs (1 at 3.24, 2 at 3.26 and 1 at 3.60 Å)", "O2": "1 Co at 1.90 Å, 1 Te at 1.95 Å (Co–O–Te 83°) and 4 Cs at 3.21 to 3.65 Å"}, "shortest_distances_of_other_pairs_Å": {"Cs–Co": 3.87, "Cs–Te": 4.02}, "lowest_mixture_of_other_formulas": [{"formula": "Cs2TeO4", "space_group": "Pnma", "share_of_atoms": 0.7, "formation_energy_eV_per_atom": -1.615, "structure_is_from": "the Materials Project"}, {"formula": "Co3O4", "space_group": "Fd-3m", "share_of_atoms": 0.233, "formation_energy_eV_per_atom": -1.309, "structure_is_from": "the Materials Project"}, {"formula": "O2", "share_of_atoms": 0.067}], "energy_above_that_mixture_meV_per_atom": 41}, "structure": {"cell": {"a": 11.197, "b": 6.448, "c": 5.097, "beta": 90.1}, "sites": [["Cs", "4i", 0.3327, 0, 0.7993], ["Co", "2a", 0, 0, 0], ["Te", "2c", 0, 0, 0.5], ["O", "4i", 0.1298, 0, 0.2517], ["O", "8j", 0.0639, 0.1938, 0.758]], "relaxed_in": "r²SCAN+U (U = 2.3 eV on Co)", "before_relaxation": {"source": "a calculated one from the Alexandria database", "space_group": "P-3m1", "cell": {"a": 6.566, "c": 5.142}, "sites": [["Cs", "2d", "1/3", "2/3", 0.1972], ["Co", "1a", 0, 0, 0], ["Te", "1b", 0, 0, 0.5], ["O", "6i", 0.1287, 0.8713, 0.7572]]}}, "notes_on_the_results": {"notes": ["Another state ties with parallel spins, which are shown by convention.", "The lowest orders that were compared lie within 1 meV per magnetic atom of each other, so in this method the crystal would order only below about 10 K, if at all, unless other pairs of spins couple more strongly.", "The crystal's structure is within 0.1 Å of space group P-3m1.", "The crystal's relaxation began in space group P-3m1 with 10 atoms in the primitive cell, and didn't keep that symmetry.", "Through its 6 O, Co shares faces with 2 Te. Through its 6 O, Te shares faces with 2 Co. That count leaves out Cs.", "The magnetic order is undecided, since the lowest states are too close to rank with confidence.", "Occupations of the d shells' natural orbitals, out of 1 for each spin, with U = 2.3 eV on Co: Co, majority 1.00 × 2, 0.99, 0.58, 0.57 and minority 1.00, 0.99, 0.45, 0.39, 0.16.", "The electrons with a U may settle in several states, and this is the lowest that a search found in this cell. The orbitals with a U have less symmetry than the starting structure, and the atoms were free to follow.", "The band gap is indirect, from Γ to the zone-boundary point k = (1, 0, −0.5). Both edges of the gap belong to the minority spin. The least direct gap within one spin lies at Γ. Here k is in the reciprocal axes of the conventional cell."]}, "run_times": {"relaxation_and_ground_state": ["The learned potential PET-OMat, first guess at the structure, which DFT may not use (10 atoms): 8 s on 4 vCPUs (AMD EPYC).", "r²SCAN+U single point, 26 runs: from 5 s (10 atoms, 32 k-points, light settings) to 33 s (10 atoms, 90 k-points, spin-polarised, light settings) on 4 vCPUs (Intel Xeon), summing to 7.8 min.", "r²SCAN+U single point, 10 runs (spin-polarised): from 9 s (20 atoms, 24 k-points, light settings) to 24 s (20 atoms, 108 k-points) on 16 vCPUs (Intel Xeon), summing to 3.0 min.", "r²SCAN+U search for the lowest filling of the orbitals, 4 runs (10 atoms, 18 k-points, spin-polarised, light settings): 12 s to 2.9 min each on 4 vCPUs (Intel Xeon), summing to 4.9 min.", "r²SCAN+U relaxation (10 atoms, 60 k-points, spin-polarised, 6 steps): 29 s on 4 vCPUs (Intel Xeon).", "r²SCAN+U relaxation, 3 runs (10 atoms, spin-polarised): from 10 s (48 k-points, 6 steps) to 22 s (216 k-points, 2 steps) on 16 vCPUs (Intel Xeon), summing to 45 s.", "r²SCAN+U single point with band energies, 2 runs (10 atoms, 216 k-points, spin-polarised): 13 s (bands at 25 k-points) and 31 s (bands at 106 k-points) on 16 vCPUs (Intel Xeon).", "r²SCAN+U single point with band energies (10 atoms, 32 k-points, bands at 11 k-points, spin-polarised): 18 s on 4 vCPUs (Intel Xeon).", "r²SCAN+U+SOC single point with band energies (10 atoms, 32 k-points, bands at 11 k-points): 11 s on 16 vCPUs (Intel Xeon).", "Together these used 2.1 vCPU-hours."]}}